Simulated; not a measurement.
{"formula": "C10H12CoN2O8S2", "space_group": "C2/c", "property": "band gap", "method": {"name": "HSE06, without phonons or spin–orbit coupling", "program": "dft", "known_error": "In our tests on 44 magnetic insulators of 3d metals, HSE06 missed the measured gap, mostly an edge of absorption, by 0.7 eV on average, and was usually too wide."}, "notes": ["HSE06's band edges were sought on its k-mesh, at points where the ground state's bands lie at or near their edges, and where its own levels pointed to a narrower gap. So a place that symmetry doesn't fix is usually taken from those bands, and is only rough.", "Excitations within a partly filled d shell can absorb light far below this gap.", "Coordinates of k are in the reciprocal axes of the conventional cell.", "The remaining notes are on the crystal's structure and ground state.", "r²SCAN+rVV10 can choose the wrong magnetic order, or give one to a crystal that really has none."], "caution": "The crystal's structure or ground state is in some doubt; see the notes after the results.", "structure": {"cell": {"a": 13.412, "b": 7.043, "c": 15.762, "beta": 107.84}, "sites": [["N", "8f", 0.0583, 0.1632, 0.3913], ["H", "8f", 0.038, 0.3548, 0.0731], ["H", "8f", 0.0459, 0.3128, 0.5903], ["H", "8f", 0.1054, 0.4765, 0.7757], ["H", "8f", 0.1512, 0.402, 0.2093], ["H", "8f", 0.2012, 0.0984, 0.6428], ["H", "8f", 0.2593, 0.0807, 0.0296], ["Co", "4e", 0, 0.1931, 0.25], ["C", "8f", 0.0278, 0.2599, 0.4524], ["C", "8f", 0.0758, 0.2376, 0.5433], ["C", "8f", 0.1376, 0.0413, 0.421], ["C", "8f", 0.1614, 0.1167, 0.5725], ["C", "8f", 0.1934, 0.0156, 0.5099], ["O", "8f", 0.099, 0.4061, 0.2411], ["O", "8f", 0.1165, 0.0084, 0.7535], ["O", "8f", 0.1119, 0.2864, 0.8456], ["O", "8f", 0.2231, 0.3762, 0.1381], ["S", "8f", 0.1635, 0.1072, 0.8388]], "relaxed_in": "r²SCAN+rVV10", "starting_structure": "a measured one from the Crystallography Open Database"}, "values": {"band_gap_eV": 4.14, "gap_type": "direct", "valence_top_at": "near k = (1, 0.33, 0)", "conduction_bottom_at": "near k = (1, 0.33, 0)", "least_direct_gap_eV": 4.14}, "ground_state": {"method": "r²SCAN+rVV10", "program": "dft", "energy_above_hull_meV_per_atom": 225, "band_gap_eV": 1.71, "magnetic_order": "ferromagnetic", "kind_of_order_is_decided_in_this_method": false}, "notes_on_the_results": {"notes": ["Both edges belong to the minority spin.", "The valence bands are as high at Γ, to within 0.01 eV.", "The remaining notes are on the crystal's structure and ground state.", "Its volume ends 5% smaller than in the measured structure from which it began. The calculation leaves out thermal and zero-point expansion.", "The magnetic order is undecided, since the lowest states are too close to rank with confidence. The spins lie 7.0 Å or more apart and hardly couple, so they would be paramagnetic at all but the lowest temperatures."]}, "run_times": {"this_property": ["HSE06 single point with band energies (70 atoms, 15 k-points, bands at 8 k-points, spin-polarised): 1.7 min on 32 vCPUs (Intel Xeon)."]}}